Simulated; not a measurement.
{"formula": "Fr2KMo3F12", "space_group": "R-3m", "property": "effective masses", "method": {"name": "r²SCAN+U without spin–orbit coupling or phonons, as the bare bands' conductivity masses, averaged over each edge's carriers at 300 K", "program": "The DFT code and BoltzTraP2 26.3.1"}, "notes": ["A carrier's mass is the harmonic mean over directions.", "The distance to the next band is the least at one k-point, among the states within 0.1 eV of the edge.", "The masses are averaged over magnetic domains.", "A density-of-states mass is that of one band with both spins which would hold as many carriers.", "Spin–orbit coupling on its heavy atoms can change the masses markedly.", "The moments are held in their order, which a real crystal may have lost at 300 K. Another order, even of nearly the same energy, can halve or double a heavy mass.", "Values are capped at 50 mₑ. A heavier mass is only rough, and the interpolation's noise can make it far too light.", "These masses can depend strongly on the U, and with the same U two codes differed by a quarter in one of our tests. Real carriers in such a crystal may hop as small polarons, which are left out.", "Coordinates of k are in the reciprocal axes of the conventional cell.", "The remaining notes are on the crystal's structure and ground state.", "Nearly all the compounds of Fr from which the hull is built are copies of like elements' compounds, so a missing competing phase is likelier than usual.", "The gap in r²SCAN+U may be too narrow, but a U on Mo or W can also open a gap in a crystal that is really a metal.", "r²SCAN+U can choose the wrong magnetic order, or give one to a crystal that really has none."], "caution": "Some of these results are doubtful; see the notes after them.", "values": {"electron_mass_mₑ": 1.3, "electron_masses_by_direction_mₑ": {"in the ab plane": 0.88, "along c": 15}, "electron_density_of_states_mass_mₑ": 1.2, "effective_density_of_conduction_states_at_300_K_per_cm3": 3.2e+19, "conduction_bottom_at": "Γ", "distance_to_the_next_conduction_band_of_its_spin_eV": 0.48, "distance_to_the_conduction_bottom_of_the_other_spin_eV": 0.12, "hole_mass_mₑ": 4.1, "hole_masses_by_direction_mₑ": {"in the ab plane": 2.8, "along c": "over 50"}, "hole_density_of_states_mass_mₑ": 6.3, "effective_density_of_valence_states_at_300_K_per_cm3": 4e+20, "valence_top_at": "zone-boundary point k = (0, 0, 1.5)", "distance_to_the_next_valence_band_of_its_spin_eV": 0.25, "distance_to_the_valence_top_of_the_other_spin_eV": 0.32}, "structure": {"cell": {"a": 7.851, "c": 19.387}, "sites": [["Fr", "6c", 0, 0, 0.3814], ["K", "3a", 0, 0, 0], ["Mo", "9d", 0.5, 0, 0.5], ["F", "18h", 0.1319, 0.8681, 0.1571], ["F", "18h", 0.157, 0.843, 0.7291]], "relaxed_in": "r²SCAN+U (U = 2.7 eV on Mo)", "starting_structure": "a guess, made by putting other elements into another crystal's structure, with its cell estimated from like compounds, by learned potentials and a fit to DFT's volumes"}, "ground_state": {"method": "r²SCAN+U", "program": "dft", "energy_above_hull_meV_per_atom": 6, "magnetic_order": "ferrimagnetic", "kind_of_order_is_decided_in_this_method": false}, "notes_on_the_results": {"notes": ["Holes, whose edge lies at the zone-boundary point k = (0, 0, 1.5): 2.82 mₑ in the ab plane and 64 along c, with a harmonic mean of 4.14. Their density-of-states mass, that of one band with both spins which would hold as many carriers as all their valleys do, is 6.34 mₑ. At the edge's own wavevector, the next band of its spin lies 0.37 eV lower. Among the states within 0.1 eV of the edge, that vertical distance falls to about 0.25 eV. The other spin's edge lies about 0.32 eV lower.", "HSE06 puts the valence top at zone-boundary point k = (0, 0.5, 1), so the holes' masses may differ from these.", "HSE06 puts the conduction bottom in the other spin, so the electrons' masses may differ from these.", "The remaining notes are on the crystal's structure and ground state.", "The magnetic order is undecided, since the lowest states are too close to rank with confidence.", "The gap depends on the order: in r²SCAN+U and on the same k-points, another state, with opposed spins and no net moment, has a gap that is 0.35 eV wider."], "on_the_method": {"known_error": "We have no test on magnets or on bands as narrow as its holes', whose masses depend strongly on the functional and the U, and whose real carriers often hop as small polarons."}}, "run_times": {"this_property": ["r²SCAN+U single point with band energies, 6 runs (18 atoms, 128 k-points, spin-polarised): from 31 s (bands at 1 k-point) to 1.9 min (bands at 320 k-points) on 16 vCPUs (Intel Xeon), summing to 8.2 min.", "BoltzTraP2, band interpolation and Boltzmann transport (18 atoms, 10 bands, 448 irreducible k-points): 9 s on 4 vCPUs (AMD EPYC).", "Together these used 2.2 vCPU-hours."]}}